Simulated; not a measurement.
{"formula": "Sr6Ag2O", "space_group": "P2_1/c", "property": "band gap", "method": {"name": "HSE06, without phonons or spin–orbit coupling", "program": "dft", "known_error": "In our tests HSE06 closed several narrow gaps, of up to 0.3 eV, and an optical one of 0.75 eV. A zero can also be false where the real crystal has a lower symmetry."}, "notes": ["The calculation keeps the crystal's symmetry, so it could miss a gap that needs orbitals or charges to order, or atoms to pair."], "values": {"band_gap_eV": 0.0}, "structure": {"cell": {"a": 7.288, "b": 8.162, "c": 12.523, "beta": 123.59}, "sites": [["Sr", "4e", 0.1196, 0.0287, 0.2353], ["Sr", "4e", 0.2154, 0.7029, 0.0574], ["Sr", "4e", 0.3554, 0.1666, 0.0537], ["Ag", "4e", 0.2923, 0.1023, 0.7524], ["O", "2a", 0, 0, 0]], "relaxed_in": "r²SCAN", "starting_structure": "a calculated one from the Alexandria database"}, "ground_state": {"method": "r²SCAN", "program": "dft", "energy_above_hull_meV_per_atom": 59, "band_gap_eV": 0.0, "magnetic_order": "none"}, "run_times": {"this_property": ["HSE06 single point with band energies (18 atoms, 24 k-points, bands at 12 k-points): 60 s on 32 vCPUs (Intel Xeon).", "HSE06 single point (18 atoms, 24 k-points): 32 s on 32 vCPUs (Intel Xeon).", "Together these used 49 vCPU-minutes."]}}